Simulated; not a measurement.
{"formula": "BaWO4", "space_group": "I4_1/a", "property": "the electronic and static permittivities, Born charges and optical vibrations at Γ", "method": {"name": "the dielectric response, starting from the crystal as relaxed in r²SCANh", "program": "our DFT code", "run_in": "r²SCANh", "as_run": ["Our DFT code calculated the response to a field and the vibrations at Γ by perturbation theory in r²SCANh, for the relaxed crystal. The force constants come from a coarser k-mesh than usual, and are corrected by the change that r²SCAN shows between the two."], "by_quantity": ["birefringence: r²SCANh, of the electrons alone, at long wavelengths; in size", "refractive index: r²SCANh, of the electrons alone, at long wavelengths"], "in_general": "Perturbation theory gives the electronic permittivity and, except in most magnets, the Born charges. Where it can't take the ground state's functional, another stands in. Harmonic vibrations give the ions' part. Against measurements, r²SCAN's electronic permittivity was typically 5% off (HSE06's 2%), at worst 31% high or 66% low, and the top frequency 3%. Across 120 crystals, r²SCAN's static permittivity was typically 4% off below 20, and 21% above. Our DFT code gives the electrons' response and force constants. A repeat uses VASP. Our own scripts take slopes where runs give only forces or Berry phases, impose symmetry and sum rules, find the modes, and apply Gonze and Lee's formulas."}, "notes": ["Our DFT code calculated the response to a field and the vibrations at Γ by perturbation theory in r²SCANh, for the relaxed crystal. The force constants come from a coarser k-mesh than usual, and are corrected by the change that r²SCAN shows between the two."], "structure": {"origin_choice": 2, "cell": {"a": 5.642, "c": 12.654}, "sites": [["Ba", "4a", 0, 0.25, 0.125], ["W", "4b", 0, 0.25, 0.625], ["O", "16f", 0.1245, 0.0202, 0.7034]], "relaxed_in": "r²SCANh", "starting_structure": "a calculated one from the Materials Project"}, "values": {"electronic_permittivity": 3.17, "static_permittivity": 8.5, "refractive_index": 1.78, "birefringence": 0.001, "lowest_optical_vibration_at_Γ_in_cm⁻¹": 63, "highest_vibration_at_Γ_without_the_longitudinal_shift_in_cm⁻¹": 955, "highest_vibration_at_Γ_with_the_longitudinal_shift_in_cm⁻¹": 955}, "notes_on_the_results": {"notes": ["Electronic permittivity ε∞, with the ions held: 3.17 in the plane of a and b and 3.17 along c, with a mean of 3.17. Well below the gap and above the vibrations, the mean gives a refractive index of 1.780, and the birefringence is 0.001, with the lower index for a field along c.", "Born charges in e, as means over directions: Ba +2.97, W +4.12, O −1.77 (principal values −3.25, −1.16 and −0.91).", "Static permittivity, with the ions free and the cell held: 9.06 in the plane of a and b and 7.46 along c, with a mean of 8.52. Of the 5.36 that the ions add to the mean, 2.58 comes from the vibration at 104 cm⁻¹ (kinetic energy 49% O, 40% Ba and 11% W), 0.86 from that at 116 cm⁻¹ (63% Ba and 31% W) and 0.50 from that at 134 cm⁻¹ (59% O, 24% Ba and 17% W). The polar vibrations' mean frequency, weighted by what each adds and taken over inverse squares, is 126 cm⁻¹.", "Optical vibrations at Γ, without the longitudinal shift, run from 63 to 955 cm⁻¹, and number 33. The lowest one's kinetic energy is 73% W, 15% O and 12% Ba, and the highest one's 100% O. With the field that a long polar wave brings, the polar vibrations reach 916 cm⁻¹ at most, so the highest frequency is still the 955 of one that isn't polar."]}, "run_times": {"this_calculation": ["Our DFT code, r²SCANh DFPT Γ-point phonons with their ground state (12 atoms, 3×3×3 k-mesh): 9.8 min on 16 vCPUs (AMD EPYC).", "Our DFT code, r²SCAN DFPT Γ-point phonons with their ground state, 2 runs (12 atoms): 47 s (3×3×3 k-mesh) and 82 s (4×4×4 k-mesh) on 16 vCPUs.", "Our DFT code, r²SCANh single point (12 atoms, 16 k-points): 16 s on 16 vCPUs (AMD EPYC).", "Our DFT code, r²SCANh DFPT permittivity and Born charges with their ground state (12 atoms, 16 k-points): 5.0 min on 16 vCPUs (Intel Xeon).", "Together these used 4.6 vCPU-hours."]}}